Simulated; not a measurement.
{"formula": "SrZnC", "space_group": "C2/m", "property": "Bader charges", "method": {"name": "r²SCAN, with Bader's analysis of the density", "program": "our DFT code", "known_error": "In our tests on over 100 crystals, our DFT code's and VASP's mean charges of an element differed by 0.01 e in the median, and by about 0.3 e at most, in perchlorates, where our DFT code's match a calculation with all the electrons."}, "notes": ["A Bader charge is not an oxidation state: in a salt it's usually smaller, and in an alloy it also counts how the atoms share the space.", "Our own script averages the atoms' charges, and gives any maximum of the density on a bond between two like atoms of a non-metal or metalloid to those atoms.", "Electrons between the atoms, as in an electride, count as an atom's unless the density has a maximum there."], "values": {"mean_charges_e": {"Sr": 1.47, "Zn": -0.61, "C": -0.86}, "mean_basin_volumes_Å3": {"Sr": 20.3, "Zn": 27.0, "C": 19.3}}, "structure": {"cell": {"a": 7.617, "b": 4.131, "c": 8.678, "beta": 102.49}, "sites": [["Sr", "4i", 0.0767, 0, 0.2918], ["Zn", "4i", 0.3364, 0, 0.9981], ["C", "4i", 0.4209, 0, 0.4589]], "relaxed_in": "r²SCAN", "starting_structure": "a calculated one from the Alexandria database"}, "ground_state": {"method": "r²SCAN", "program": "our DFT code", "energy_above_hull_meV_per_atom": 55, "magnetic_order": "none"}, "notes_on_the_results": {"notes": ["The remaining notes are on the crystal's structure and ground state.", "The crystal's relaxation began in space group P-1 with 6 atoms in the primitive cell, and ended within 0.03 Å of the higher symmetry of space group C2/m."]}, "run_times": {"this_property": ["Our DFT code, r²SCAN single point with Bader charges (6 atoms, 660 k-points): 10 s on 16 vCPUs (AMD EPYC)."]}}